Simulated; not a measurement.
{"formula": "Sc6Ag5Sn", "space_group": "Immm", "property": "relaxed structure and formation energy", "method": {"name": "r²SCAN", "program": "dft", "known_error": "On alloys and other crystals with few anions or none in our tests, it missed measured formation enthalpies by 0.05 eV per atom and volumes by 1.5% on average. Its competing phases and elements may have used any of our builds. Put on one zero, their energies agreed within 0.13 meV per atom in nine of ten, but about one magnetic run in fifty ended in another state."}, "notes": ["A learned potential took the relaxation's first steps, and DFT finished it. No distortion of lower symmetry was looked for, except any that an order of spins or orbitals brings, so the crystal may be unstable against one.", "The values with spin–orbit coupling rest on a further run, with no atom moved. All the others leave it out.", "The hull is built from a list of measured and predicted phases of these elements, in the same method. Most of those were relaxed by a learned potential and then loosely by DFT, which in a few left the potential's cell as it was.", "In our tests the cohesive energies of 22 transition metals missed by 0.4 eV per atom on average, and a compound carries its elements' errors in proportion.", "The states at the Fermi level are averaged over about 0.1 eV.", "A label such as Sc1 counts that element's sites, in the structure's order.", "The formation energy is relative to hcp Sc (ferromagnetic in r²SCAN, unlike the real metal; the moments lower that metal by about 40 meV per Sc atom), fcc Ag and grey Sn.", "Our list of phases has no other structure of this formula, so none was compared.", "r²SCAN puts grey tin, the reference for Sn, about 0.1 eV per atom too far below white tin, the metal (against the real difference in Mehl et al., arXiv:2010.07168). So a metal's formation energy can be about 0.1 eV too high for each Sn atom, as our fit to measured intermetallics also finds, with a wide scatter. That changes its energy above the hull only where elemental Sn is a competing phase."], "structure": {"cell": {"a": 4.854, "b": 6.909, "c": 14.594}, "sites": [["Sc", "4g", 0, 0.2416, 0], ["Sc", "8l", 0, 0.2546, 0.3302], ["Ag", "2b", 0, 0.5, 0.5], ["Ag", "4i", 0, 0, 0.1654], ["Ag", "4j", 0.5, 0, 0.3323], ["Sn", "2c", 0.5, 0.5, 0]], "relaxed_in": "r²SCAN", "before_relaxation": {"source": "a calculated one from the Alexandria database", "space_group": "Immm", "cell": {"a": 4.875, "b": 6.952, "c": 14.651}, "sites": [["Sc", "4g", 0, 0.2422, 0], ["Sc", "8l", 0, 0.2543, 0.3308], ["Ag", "2b", 0, 0.5, 0.5], ["Ag", "4i", 0, 0, 0.1658], ["Ag", "4j", 0.5, 0, 0.333], ["Sn", "2c", 0.5, 0.5, 0]]}}, "values": {"formation_energy_eV_per_atom": -0.348, "energy_above_hull_meV_per_atom": 31, "cohesive_energy_eV_per_atom": 3.83, "band_gap_eV": 0.0, "states_at_fermi_level_per_eV_per_atom": 0.71, "unenhanced_sommerfeld_coefficient_mJ_per_K2_per_mol_of_atoms": 1.67, "density_g_per_cm3": 6.3, "volume_Å3_per_atom": 20.39, "magnetic_order": "none", "formation_energy_with_spin_orbit_eV_per_atom": -0.35, "band_gap_with_spin_orbit_eV": 0.0, "states_at_fermi_level_with_spin_orbit_per_eV_per_atom": 0.71, "dimensions_of_bonding": 3, "is_polar": false, "nearest_neighbours_Å": {"Sc–Ag": 2.92, "Sc–Sn": 3.01}, "neighbours": {"Sc1": "6 Ag (2 at 2.94, 2 at 2.95 and 2 at 3.03 Å), 2 Sn at 3.01 Å and 6 Sc (1 at 3.34, 4 at 3.47 and 1 at 3.57 Å)", "Sc2": "7 Ag at 2.92 to 3.00 Å, 1 Sn at 3.04 Å and 6 Sc at 3.37 to 3.52 Å", "Ag1": "8 Sc (4 at 2.95 and 4 at 3.00 Å), 4 Ag at 3.42 Å and 2 Sn at 3.45 Å", "Ag2": "8 Sc (2 at 2.94, 4 at 2.96 and 2 at 2.98 Å) and 6 Ag (2 at 3.42, 2 at 3.44 and 2 at 3.45 Å)", "Ag3": "8 Sc (2 at 2.92, 4 at 3.00 and 2 at 3.03 Å), 4 Ag (2 at 3.44 and 2 at 3.45 Å) and 2 Sn at 3.45 Å", "Sn": "8 Sc (4 at 3.01 and 4 at 3.04 Å) and 6 Ag at 3.45 Å"}, "lowest_mixture_of_other_formulas": [{"formula": "ScAg", "space_group": "Pm-3m", "share_of_atoms": 0.611, "formation_energy_eV_per_atom": -0.266, "structure_is_from": "the Materials Project"}, {"formula": "Sc5Sn3", "space_group": "P6_3/mcm", "share_of_atoms": 0.222, "formation_energy_eV_per_atom": -0.753, "structure_is_from": "the Materials Project"}, {"formula": "ScAg2", "space_group": "I4/mmm", "share_of_atoms": 0.167, "formation_energy_eV_per_atom": -0.292, "structure_is_from": "the Materials Project"}], "energy_above_that_mixture_meV_per_atom": 31}, "notes_on_the_results": {"notes": ["No lower state came from starting with parallel or opposed spins."]}, "run_times": {"relaxation_and_ground_state": ["The learned potential PET-MAD, first guess at the structure, which DFT may not use (12 atoms): 14 s on 4 vCPUs (AMD EPYC).", "r²SCAN single point, 9 runs (12 atoms): from 12 s (135 k-points, light settings) to 36 s (135 k-points, spin-polarised, light settings) on 4 vCPUs (AMD EPYC), summing to 3.5 min.", "r²SCAN single point, 3 runs: from 10 s (12 atoms, 135 k-points, spin-polarised, light settings) to 20 s (24 atoms, 72 k-points, spin-polarised, light settings) on 16 vCPUs (AMD EPYC), summing to 41 s.", "r²SCAN relaxation, 2 runs (12 atoms): 13 s (160 k-points, 5 steps) and 14 s (432 k-points, 4 steps) on 16 vCPUs (AMD EPYC).", "r²SCAN single point with band energies (12 atoms, 192 k-points, bands at 175 k-points): 16 s on 16 vCPUs (AMD EPYC).", "r²SCAN single point with density of states (12 atoms, 72 k-points, 576-point k-mesh for the density of states): 11 s on 16 vCPUs (AMD EPYC).", "r²SCAN+SOC single point with density of states (12 atoms, 72 k-points, 576-point k-mesh for the density of states): 31 s on 16 vCPUs (AMD EPYC).", "Together these used 49 vCPU-minutes."]}}